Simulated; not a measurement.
{"formula": "Ca2AuSn", "space_group": "P4/mmm", "property": "electric field gradients and quadrupole couplings", "method": {"name": "r²SCAN", "program": "dft", "known_error": "These runs use's own PAW data, which differ from the ground state's."}, "notes": ["The gradients are for atoms at rest. Vzz is the tensor's principal value of largest size. A coupling is the size of eQVzz/h, for the isotope's tabulated quadrupole moment Q (Stone, IAEA, INDC(NDS)-0833, 2021).", "Spin–orbit coupling is left out, which can move the gradients at and beside Au and Sn. In our tests it moved some heavy elements' by next to nothing, and Bi's in Bi₂Se₃ by over half."], "caution": "Some of these results are doubtful; see the notes after them.", "values": {"sites": {"Ca": {"Vzz_1e21_V_per_m2": -1.02, "asymmetry": 0.62, "isotope": "43Ca", "quadrupole_coupling_size_MHz": 1.0, "highest_NQR_line_MHz": 0.206}, "Au": {"Vzz_1e21_V_per_m2": -2.52, "asymmetry": 0.0, "Vzz_axis": "along c (towards a neighbouring Au)", "isotope": "197Au", "quadrupole_coupling_size_MHz": 33.3, "highest_NQR_line_MHz": 16.6}, "Sn": {"Vzz_1e21_V_per_m2": 17.2, "asymmetry": 0.0}}}, "structure": {"cell": {"a": 5.388, "c": 3.571}, "sites": [["Ca", "2e", 0, 0.5, 0.5], ["Au", "1a", 0, 0, 0], ["Sn", "1c", 0.5, 0.5, 0]], "relaxed_in": "r²SCAN", "starting_structure": "a calculated one from the Alexandria database"}, "ground_state": {"method": "r²SCAN", "program": "dft", "energy_above_hull_meV_per_atom": 55, "magnetic_order": "none"}, "notes_on_the_results": {"notes": ["At Au, a coarser mesh of k-points changes the gradient by 9%.", "By Löwdin's projections in the DFT code, Au's d orbitals hold 9.75 electrons, and dxy + dx²−y² − (dxz + dyz)/2 − dz² is 0.00, with z along the axis of Vzz. These counts move charge from anions to cations, so they compare only between sites with like neighbours, and to about 0.03 electron. A positive imbalance makes Vzz more positive, but uneven p orbitals, which aren't counted, often outweigh it.", "The gradient at Au is less sure than the known error says. Those of linear gold(I) were 11 to 38% too small, and those of square-planar gold(III) up to 1.9 mm/s off, most of all where the measured one is near zero.", "At Ca and Sn, a coarser mesh of k-points may change the gradient by up to a quarter, or by 0.04 × 10²¹ V/m² where it is small.", "The remaining notes are on the crystal's structure and ground state.", "Another structure of this formula, one from Alexandria in space group P4/mmm too but with its atoms arranged differently, lies 19 meV per atom below the crystal."]}, "run_times": {"this_property": ["r²SCAN single point with electric field gradients (4 atoms, 9,450 k-points): 1.7 min on 4 vCPUs (Intel Xeon).", "r²SCAN single point with electric field gradients on a coarser k-mesh as a check (4 atoms, 3,872 k-points): 28 s on 4 vCPUs (Intel Xeon).", "r²SCAN single point (4 atoms, 1,944 k-points): 25 s on 4 vCPUs (Intel Xeon).", "Together these used 10 vCPU-minutes."]}}